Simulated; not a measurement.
{"material": "amorphous SiO₂/largely crystalline HfO₂ with an oxide layer of 75% La and 25% Ba", "family": "dipole layers between amorphous silica and largely crystalline hafnia", "design": {"dopant": "La", "codopant": "Ba", "share": 25}, "added_cations_1e14_per_cm2": {"Ba": 1.81, "La": 5.44}, "method": "Learned potentials made this structure. NEP89 quenched the two films, and PET-MAD relaxed them, and then, with every mass set to 25 u, melted the middle of the stack at 5000 K, held it at 3200 K for 4.5 ps, cooled it to 1400 K in 9 ps and then to 100 K, and relaxed it. r²SCAN at 500 eV (PAW, Γ point, dipole correction) then relaxed it for up to 12 steps, towards 0.12 eV/Å. Atoms tagged 0 stayed where the potentials put them, and those tagged 2 moved as one body. The undoped stacks' and crystalline oxides' values were calculated beforehand in the DFT code, with the same PAW files. A threshold shift is the vacuum step of a blank, which is the same stack with a layer of HfO₂, less this stack's.", "check_against_measurements": "This method missed its check: for six elements, differences between mean shifts were 0.32 V off, where 0.25 was allowed and predicting no change gives 0.44. That supports a large change's direction, and not its size. The other quantities are unchecked. No measured shift was compared for Ba.", "limits": "There is no silicon channel, gate metal or fixed charge, and the layer was put at the interface by hand. The potentials have no explicit long-range electrostatics. PET-MAD's energies favour large dipoles more than r²SCAN's do, so it probably exaggerates differences between layers. The slab's free faces can set its gap. The melt's height is fixed by an assumed volume for each oxide, which the added thickness mostly repeats.", "note": "This is one small glass. Its step scatters from glass to glass by 0.6 to 1.2 V, depending on the layer, so only the mean of many is a prediction. A state's shares are as the DFT code divides it among the atoms, and another division would give other shares.", "zero_of_the_shifts": "The blank only adds HfO₂ to HfO₂, which should shift nothing, yet its vacuum step lies 0.26 ± 0.05 V from that of the stack with no layer, for an unknown cause. So the zero of these shifts is unsure by about that much, and those from the blank were mostly more negative than the measured ones.", "threshold_shift_of_all_cells_V": {"mean": -0.888, "standard_error": 0.074, "cells": 128, "mean_from_the_stack_with_no_layer": -0.624}, "r2SCAN": {"vacuum_step_hafnia_less_silica_eV": -0.665, "slab_gap_eV": 4.403, "highest_filled_state_shares": {"Si": 0.03, "O": 0.94, "Hf": 0.01, "La": 0.01, "Ba": 0.0}, "lowest_empty_state_shares": {"Si": 0.0, "O": 0.39, "Hf": 0.6, "La": 0.0, "Ba": 0.0}, "threshold_shift_V": -1.417, "largest_force_left_eV_per_angstrom": 0.339, "dopants": {"Ba": {"effective_coordination_number": 5.83, "oxygen_bond_angstrom": 2.68, "share_of_its_oxygens_on_Si": 0.67, "share_of_its_oxygens_on_Hf": 0.25}, "La": {"effective_coordination_number": 5.41, "oxygen_bond_angstrom": 2.419, "share_of_its_oxygens_on_Si": 0.36, "share_of_its_oxygens_on_Hf": 0.64}}, "Si_O_Si_bridges": 43, "oxygens_on_one_Si": 10, "O_O_bonds": 0}, "structure_from_the_learned_potentials": {"cell_angstrom": [10.5, 10.5, 29.0], "elements": "Si Si Si O O Si O Si O O O O O Si O Si O Si O O O Si O O Si O O O O O Si Si Si O Si Si O Si O O O O Si O Si O O O O O Si Si O O O Si Si O O O Si O O Si O O O O O O O O Hf O O O Hf O O O O O O O O O O O Hf Hf O O O O Hf O Hf Hf Hf Hf Hf O O O O Hf O Hf O Hf Hf O O O O Hf O O Hf O Hf Hf Hf O O Hf Hf O Hf Hf O O O O Hf O O O O O O O O O La O O O La La La O La La O Ba O O Ba O O O O", "tags": "1000001001111010101000100000111111001100000110100011111111101111011010001222122122122221111112211121212112121222112111222112211122122121112212211111111111111111111", "positions_angstrom": [[4.401, 5.428, 11.642], [4.351, 6.326, 8.694], [2.448, 8.462, 7.845], [2.838, 4.144, 6.005], [7.627, 9.33, 5.147], [5.653, 1.527, 7.594], [5.175, 0.719, 8.914], [7.677, 0.293, 5.842], [6.146, 0.677, 6.275], [1.597, 4.416, 13.307], [8.39, 1.415, 13.695], [4.006, 6.219, 10.258], [6.062, 0.394, 12.725], [7.079, 5.138, 5.947], [8.436, 10.022, 11.754], [1.261, 4.443, 6.255], [0.647, 2.292, 9.43], [0.442, 7.311, 6.196], [4.278, 9.796, 11.029], [1.574, 8.473, 6.461], [0.241, 3.421, 5.454], [9.214, 2.897, 5.77], [8.683, 5.26, 12.01], [8.537, 1.519, 5.111], [8.112, 7.9, 5.777], [5.745, 7.101, 8.536], [7.882, 7.853, 7.398], [10.353, 6.924, 7.646], [9.518, 4.355, 9.647], [0.38, 0.102, 10.945], [10.45, 7.748, 9.096], [9.35, 10.272, 10.45], [7.272, 5.439, 12.877], [10.34, 6.721, 10.386], [7.291, 6.694, 8.387], [4.309, 4.074, 6.683], [4.788, 8.803, 13.625], [7.638, 0.12, 13.082], [3.362, 9.729, 8.193], [4.557, 2.524, 6.996], [8.149, 4.062, 5.386], [8.451, 0.153, 7.259], [8.473, 1.536, 8.128], [9.441, 8.962, 9.477], [3.914, 10.484, 9.571], [7.405, 5.312, 7.539], [1.449, 8.348, 9.138], [3.285, 7.091, 7.759], [7.002, 2.208, 8.197], [9.685, 7.836, 5.343], [4.628, 10.058, 12.66], [9.093, 5.637, 10.51], [7.912, 6.497, 9.832], [3.711, 3.94, 11.667], [1.755, 9.476, 14.818], [2.581, 0.417, 14.839], [1.329, 1.366, 10.568], [8.828, 1.05, 9.625], [1.62, 2.208, 11.9], [4.376, 4.826, 8.118], [2.104, 3.756, 11.952], [6.014, 5.295, 11.831], [1.436, 4.475, 10.59], [0.553, 3.895, 9.337], [0.984, 4.418, 7.874], [2.727, 0.978, 9.922], [1.444, 1.578, 14.909], [9.368, 2.627, 7.368], [7.778, 9.57, 14.334], [7.318, 6.586, 5.213], [1.026, 5.926, 5.617], [5.529, 4.662, 5.758], [1.387, 10.092, 19.78], [3.941, 6.489, 22.067], [6.429, 1.243, 23.826], [3.942, 9.989, 22.068], [6.64, 3.053, 19.742], [6.471, 6.49, 21.869], [1.224, 6.485, 21.89], [5.311, 4.781, 20.236], [6.428, 4.74, 23.823], [3.629, 1.235, 23.887], [2.669, 1.124, 19.524], [8.868, 8.237, 23.889], [1.183, 4.736, 23.846], [6.428, 8.246, 23.819], [9.198, 2.982, 22.075], [9.26, 1.384, 16.479], [6.689, 10.069, 19.727], [4.308, 8.159, 18.434], [5.305, 8.225, 20.224], [0.015, 4.737, 20.204], [7.369, 6.841, 13.644], [6.47, 9.996, 21.865], [2.48, 6.486, 23.47], [8.033, 3.024, 18.17], [1.319, 6.285, 19.832], [9.303, 4.691, 18.42], [10.316, 1.234, 22.369], [9.268, 1.281, 18.504], [7.721, 9.987, 23.454], [2.94, 6.662, 18.736], [1.225, 9.987, 21.889], [3.487, 0.515, 16.201], [0.146, 2.998, 18.249], [2.48, 2.985, 23.469], [7.82, 8.237, 19.943], [10.313, 4.734, 22.372], [8.204, 6.535, 18.019], [7.721, 6.487, 23.456], [2.48, 9.986, 23.47], [9.198, 9.985, 22.073], [7.844, 1.267, 19.987], [0.62, 6.408, 14.967], [6.473, 2.985, 21.867], [1.561, 2.834, 19.652], [4.21, 8.149, 16.432], [5.327, 1.333, 20.022], [7.721, 2.983, 23.456], [3.628, 8.236, 23.886], [5.06, 4.739, 22.35], [3.91, 4.798, 18.354], [6.745, 6.447, 19.723], [1.225, 2.98, 21.887], [3.944, 2.988, 22.071], [9.293, 8.344, 18.485], [4.321, 1.48, 17.941], [2.559, 4.572, 19.904], [5.058, 8.24, 22.348], [5.061, 1.239, 22.349], [5.863, 1.442, 16.48], [1.184, 8.238, 23.847], [8.867, 4.733, 23.887], [0.227, 8.179, 20.158], [10.314, 8.237, 22.372], [8.035, 9.988, 18.155], [7.862, 4.779, 19.926], [0.051, 10.108, 18.321], [1.185, 1.238, 23.846], [8.871, 1.233, 23.888], [0.116, 1.292, 20.239], [9.198, 6.486, 22.077], [3.627, 4.738, 23.884], [2.544, 9.071, 18.589], [5.716, 9.823, 15.679], [9.78, 8.413, 16.471], [3.065, 5.263, 16.495], [5.338, 3.284, 18.168], [1.756, 7.652, 16.499], [7.599, 2.758, 15.661], [8.879, 6.56, 15.455], [3.517, 0.51, 13.455], [9.995, 10.454, 15.043], [1.291, 3.904, 15.666], [2.849, 2.988, 17.873], [4.978, 6.291, 14.899], [5.277, 9.981, 18.208], [7.126, 4.389, 14.095], [1.475, 7.111, 12.629], [9.406, 4.484, 16.325], [3.729, 6.28, 12.801], [5.446, 6.374, 18.151], [0.253, 6.38, 18.133]]}, "structure_after_r2SCAN": {"cell_angstrom": [10.5, 10.5, 29.0], "elements": "Si Si Si O O Si O Si O O O O O Si O Si O Si O O O Si O O Si O O O O O Si Si Si O Si Si O Si O O O O Si O Si O O O O O Si Si O O O Si Si O O O Si O O Si O O O O O O O O Hf O O O Hf O O O O O O O O O O O Hf Hf O O O O Hf O Hf Hf Hf Hf Hf O O O O Hf O Hf O Hf Hf O O O O Hf O O Hf O Hf Hf Hf O O Hf Hf O Hf Hf O O O O Hf O O O O O O O O O La O O O La La La O La La O Ba O O Ba O O O O", "tags": "1000001001111010101000100000111111001100000110100011111111101111011010001222122122122221111112211121212112121222112111222112211122122121112212211111111111111111111", "positions_angstrom": [[4.507, 5.303, 11.544], [4.351, 6.326, 8.694], [2.448, 8.462, 7.845], [2.838, 4.144, 6.005], [7.627, 9.33, 5.147], [5.653, 1.527, 7.594], [5.206, 0.7, 8.894], [7.677, 0.293, 5.842], [6.146, 0.677, 6.275], [1.631, 4.588, 13.115], [8.19, 1.478, 13.543], [3.96, 6.222, 10.255], [6.113, 0.128, 12.529], [7.079, 5.138, 5.947], [8.623, 9.994, 11.743], [1.261, 4.443, 6.255], [0.539, 2.298, 9.386], [0.442, 7.311, 6.196], [4.074, 9.911, 10.941], [1.574, 8.473, 6.461], [0.241, 3.421, 5.454], [9.214, 2.897, 5.77], [8.724, 5.242, 11.957], [8.537, 1.519, 5.111], [8.112, 7.9, 5.777], [5.745, 7.101, 8.536], [7.882, 7.853, 7.398], [10.353, 6.924, 7.646], [9.502, 4.395, 9.586], [0.497, 0.096, 10.812], [10.475, 7.736, 9.089], [9.441, 10.27, 10.389], [7.228, 5.663, 12.552], [10.412, 6.73, 10.378], [7.291, 6.694, 8.387], [4.309, 4.074, 6.683], [4.326, 8.798, 13.307], [7.682, 0.056, 12.967], [3.362, 9.729, 8.193], [4.557, 2.524, 6.996], [8.149, 4.062, 5.386], [8.451, 0.153, 7.259], [8.473, 1.536, 8.128], [9.486, 8.972, 9.414], [3.857, 10.592, 9.484], [7.405, 5.312, 7.539], [1.478, 8.335, 9.148], [3.285, 7.091, 7.759], [7.002, 2.208, 8.197], [9.685, 7.836, 5.343], [4.554, 10.13, 12.516], [9.157, 5.67, 10.485], [7.995, 6.56, 9.796], [3.738, 3.862, 11.519], [1.85, 10.05, 14.612], [2.713, 0.94, 14.661], [1.358, 1.431, 10.465], [8.82, 1.037, 9.621], [1.62, 2.244, 11.818], [4.376, 4.826, 8.118], [2.128, 3.804, 11.84], [6.122, 5.179, 11.426], [1.471, 4.473, 10.471], [0.516, 3.898, 9.303], [0.984, 4.418, 7.874], [2.744, 1.206, 9.701], [1.61, 2.112, 14.636], [9.368, 2.627, 7.368], [7.864, 9.583, 14.267], [7.318, 6.586, 5.213], [1.026, 5.926, 5.617], [5.529, 4.662, 5.758], [1.491, 10.733, 19.357], [4.087, 7.146, 21.658], [6.574, 1.9, 23.417], [4.087, 10.645, 21.66], [6.786, 3.714, 19.343], [6.616, 7.146, 21.46], [1.369, 7.142, 21.482], [5.45, 5.442, 19.838], [6.573, 5.397, 23.415], [3.774, 1.892, 23.478], [2.779, 1.767, 19.17], [9.014, 8.894, 23.481], [1.328, 5.392, 23.438], [6.574, 8.902, 23.41], [9.343, 3.639, 21.666], [9.522, 2.106, 16.082], [6.859, 10.7, 19.329], [4.415, 8.807, 18.088], [5.469, 8.866, 19.835], [0.141, 5.375, 19.807], [7.346, 7.192, 12.974], [6.616, 10.653, 21.456], [2.626, 7.143, 23.061], [8.17, 3.659, 17.772], [1.437, 6.924, 19.44], [9.418, 5.376, 17.985], [10.461, 1.891, 21.961], [9.419, 1.942, 18.11], [7.867, 10.644, 23.045], [3.085, 7.303, 18.408], [1.37, 10.644, 21.48], [3.588, 1.118, 16.018], [0.288, 3.684, 17.836], [2.625, 3.641, 23.061], [7.977, 8.91, 19.543], [10.458, 5.39, 21.963], [8.32, 7.199, 17.655], [7.866, 7.144, 23.048], [2.625, 10.643, 23.062], [9.343, 10.642, 21.664], [7.977, 1.908, 19.576], [0.763, 7.058, 14.384], [6.618, 3.642, 21.458], [1.673, 3.498, 19.274], [4.351, 8.818, 16.11], [5.456, 1.996, 19.646], [7.866, 3.64, 23.047], [3.774, 8.893, 23.477], [5.205, 5.395, 21.942], [4.035, 5.443, 18.019], [6.885, 7.109, 19.316], [1.371, 3.637, 21.479], [4.089, 3.644, 21.662], [9.43, 8.968, 18.057], [4.433, 2.13, 17.675], [2.68, 5.218, 19.55], [5.204, 8.897, 21.939], [5.206, 1.895, 21.941], [5.985, 2.054, 16.196], [1.33, 8.894, 23.438], [9.012, 5.39, 23.479], [0.342, 8.828, 19.733], [10.459, 8.893, 21.963], [8.18, 10.636, 17.704], [7.995, 5.428, 19.512], [0.186, 10.77, 17.86], [1.33, 1.895, 23.438], [9.016, 1.89, 23.48], [0.227, 1.952, 19.82], [9.344, 7.143, 21.669], [3.773, 5.395, 23.476], [2.654, 9.694, 18.23], [5.778, 10.503, 15.426], [9.97, 8.923, 16.08], [3.16, 5.89, 16.174], [5.468, 3.942, 17.795], [1.915, 8.123, 16.064], [7.71, 3.309, 15.344], [9.053, 7.191, 14.776], [3.808, 0.828, 13.388], [10.128, 10.936, 14.844], [1.391, 4.372, 15.437], [2.972, 3.63, 17.54], [5.259, 6.812, 14.792], [5.406, 10.62, 17.875], [6.952, 4.879, 13.928], [2.08, 7.48, 12.206], [9.473, 5.17, 15.903], [4.027, 6.096, 12.814], [5.567, 7.018, 17.762], [0.402, 6.967, 17.733]]}, "run_times": ["melt and quench of 2 cells with the learned potential PET-MAD, 64 runs (163 atoms): 2,052 to 6,384 s each on 4 vCPUs (AMD EPYC, Intel Xeon).", "r²SCAN relaxation, 128 runs (163 atoms): 150 to 1,364 s each on 16 vCPUs (AMD EPYC, Intel Xeon).", "HSE06 single point, 4 runs (163 atoms): 572 to 714 s each on 16 vCPUs (AMD EPYC)."]}